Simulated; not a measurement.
{"formula": "Mg6MnSe8", "space_group": "Fm-3m", "property": "Bader charges", "method": {"name": "r²SCAN, with Bader's analysis of the density", "program": "our DFT code", "known_error": "In our tests on over 100 crystals, our DFT code's and VASP's mean charges of an element differed by 0.01 e in the median, and by about 0.3 e at most, in perchlorates, where our DFT code's match a calculation with all the electrons."}, "notes": ["Sites are numbered by element in the order of the structure's list, and are given only where an element's atoms differ by 0.05 e or more.", "A Bader charge is not an oxidation state: in a salt it's usually smaller, and in an alloy it also counts how the atoms share the space.", "Our own script averages the atoms' charges, and gives any maximum of the density on a bond between two like atoms of a non-metal or metalloid to those atoms.", "The remaining notes are on the crystal's structure and ground state.", "r²SCAN can choose the wrong magnetic order, or give one to a crystal that really has none."], "caution": "The crystal's structure or ground state is in some doubt; see the notes after the results.", "values": {"mean_charges_e": {"Mg": 1.69, "Mn": 1.21, "Se": -1.42}, "charges_of_unlike_sites_e": {"Se1": -1.69, "Se2": -1.32}, "mean_basin_volumes_Å3": {"Mg": 6.0, "Mn": 10.6, "Se": 34.1}}, "structure": {"cell": {"a": 10.858}, "sites": [["Mg", "24d", 0, 0.25, 0.25], ["Mn", "4a", 0, 0, 0], ["Se", "8c", 0.25, 0.25, 0.25], ["Se", "24e", 0.2344, 0, 0]], "relaxed_in": "r²SCAN", "starting_structure": "a calculated one from the Alexandria database"}, "ground_state": {"method": "r²SCAN", "program": "our DFT code", "energy_above_hull_meV_per_atom": 29, "magnetic_order": "antiferromagnetic"}, "notes_on_the_results": {"notes": ["The remaining notes are on the crystal's structure and ground state.", "Without a U, the gap in r²SCAN of a compound with moments on an open d shell can be several times too narrow."]}, "run_times": {"this_property": ["Our DFT code, r²SCAN single point with Bader charges (30 atoms, 64 k-points, spin-polarised): 55 s on 16 vCPUs (AMD EPYC)."]}}